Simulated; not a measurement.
{"formula": "RbPt2Se3", "space_group": "R-3m", "property": "band gap", "method": {"name": "HSE06, without phonons or spin–orbit coupling, but for the values that name the coupling", "program": "dft", "known_error": "In our tests on nine compounds of Pd, Pt or Ir without moments, none an oxide, fluoride or chloride, HSE06 missed the measured gap by 0.3 eV on average, either way."}, "notes": ["The change that spin–orbit coupling makes to the gap is from HSE06 made self-consistent with it.", "Coordinates of k are in the reciprocal axes of the conventional cell."], "values": {"band_gap_eV": 1.68, "gap_type": "direct", "valence_top_at": "zone-boundary point k = (0, 0.5, 1)", "conduction_bottom_at": "zone-boundary point k = (0, 0.5, 1)", "least_direct_gap_eV": 1.68, "band_gap_with_spin_orbit_eV": 1.53, "least_direct_gap_with_spin_orbit_eV": 1.53}, "structure": {"cell": {"a": 7.387, "c": 19.98}, "sites": [["Rb", "6c", 0, 0, 0.1999], ["Pt", "3a", 0, 0, 0], ["Pt", "9e", 0.5, 0, 0], ["Se", "18h", 0.1626, 0.8374, 0.6038]], "relaxed_in": "r²SCAN+rVV10", "starting_structure": "a calculated one from the Materials Project"}, "ground_state": {"method": "r²SCAN+rVV10", "program": "dft", "energy_above_hull_meV_per_atom": 0, "band_gap_eV": 1.12, "band_gap_with_spin_orbit_eV": 0.96, "magnetic_order": "none"}, "run_times": {"this_property": ["HSE06 single point, 2 runs (12 atoms): 16 s (16 k-points) and 23 s (4×4×4 k-mesh) on 16 vCPUs (AMD EPYC).", "HSE06+SOC single point (12 atoms, 16 k-points): 70 s on 16 vCPUs (AMD EPYC).", "Together these used 29 vCPU-minutes."]}}